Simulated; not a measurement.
{"formula": "BaNi2Sc8O15", "space_group": "Cmc2_1", "property": "magnetic ground state among collinear orders", "method": {"name": "r²SCAN+U (U = 2.4 eV on Ni)", "program": "dft", "known_error": "On oxides and halides with a U in our tests, it told rightly whether a magnet has a net moment or is an antiferromagnet in 158 of 184, missed measured ordered moments by 0.3 μB on average, and gave an order to 10 of 11 that really have none. Its competing phases and elements may have used any of our builds. Put on one zero, their energies agreed within 0.13 meV per atom in nine of ten, but about one magnetic run in fifty ended in another state."}, "notes": ["The moments are spins alone, and a site's is that within a sphere whose radius is about 0.4 of its atom's shortest bond.", "A label such as O4 counts that element's sites, in the structure's order.", "In our tests on oxides of divalent Mn or Ni, the gap in r²SCAN with a U was mostly too narrow, by up to 1.8 eV."], "caution": "Some of these results are doubtful; see the notes after them.", "structure": {"cell": {"a": 11.98, "b": 10.741, "c": 9.735}, "sites": [["Ba", "4a", 0, 0.2249, 0.0076], ["Ni", "8b", 0.2442, 0.088, 0.1008], ["Sc", "4a", 0, 0.0645, 0.353], ["Sc", "4a", 0, 0.4386, 0.6262], ["Sc", "8b", 0.13, 0.3319, 0.3429], ["Sc", "8b", 0.1322, 0.1632, 0.637], ["Sc", "8b", 0.2365, 0.4125, 0.8744], ["O", "4a", 0, 0.1003, 0.7518], ["O", "4a", 0, 0.2468, 0.4853], ["O", "4a", 0, 0.395, 0.2236], ["O", "8b", 0.1257, 0.4819, 0.4825], ["O", "8b", 0.1283, 0.015, 0.4917], ["O", "8b", 0.1277, 0.3383, 0.7278], ["O", "8b", 0.1294, 0.1583, 0.2456], ["O", "8b", 0.2457, 0.248, 0.4874], ["O", "8b", 0.247, 0.4318, 0.2384]], "relaxed_in": "r²SCAN+U (U = 2.4 eV on Ni)", "starting_structure": "a calculated one from the Materials Project"}, "values": {"magnetic_order": "antiferromagnetic", "kind_of_order_is_decided_in_this_method": false, "net_moment_μB_per_formula_unit": 0.0, "site_moments_μB": {"Ni": [1.68, -1.68], "O4": [0.05, -0.05], "O5": [0.04, -0.04], "O6": [0.05, -0.05], "O7": [0.04, -0.04], "O8": [0.04, -0.04], "O9": [0.04, -0.04]}, "list_of_orders": [{"order": "spins opposed in all of the Ni–Ni pairs at 5.22 Å and none at 5.37 Å", "energy_meV_per_magnetic_atom": -0.7}, {"order": "the ground state's order (spins opposed in all of the Ni–Ni pairs at 5.22 Å and all at 5.37 Å)", "energy_meV_per_magnetic_atom": -0.6}, {"order": "spins opposed in half of the Ni–Ni pairs at 5.22 Å and half at 5.37 Å", "energy_meV_per_magnetic_atom": -0.6}, {"order": "spins opposed in half of the Ni–Ni pairs at 5.22 Å and none at 5.37 Å", "energy_meV_per_magnetic_atom": -0.6}, {"order": "parallel spins", "energy_meV_per_magnetic_atom": 0}]}, "ground_state": {"method": "r²SCAN+U", "program": "dft", "energy_above_hull_meV_per_atom": 13}, "notes_on_the_results": {"notes": ["By their coarse meshes of k-points, the list's energies can be several meV off.", "The lowest orders that were compared lie within 1 meV per magnetic atom of each other, so in this method the crystal would order only below about 10 K, if at all, unless other pairs of spins couple more strongly.", "The magnetic order is undecided, since the lowest states are too close to rank with confidence. One of them has a net moment of 2.0 μB per formula unit, and the values are for another. Spins are opposed in all of the Ni–Ni pairs at 5.22 Å and in all at 5.37 Å. The spins form (110) layers 1.4 to 2.7 Å apart, two up and two down.", "This is the lowest state found from 17 collinear starts. The list's distances and energies, per Ni, are from rougher runs with fewer k-points, on the structure relaxed from parallel spins. With the full k-points, and relaxed only where that promised a gain, this state lies 0.6 meV per Ni below parallel spins. Relaxing this order promised next to no gain, so its structure is the one to which the parallel start relaxed. The order that is lowest in the list has no final run to set against this one, so the pattern of the opposed spins is in doubt. The gap depends on the order: in r²SCAN+U and on the same k-points, another state, with a net moment of 2.0 μB per formula unit, has a gap that is 0.12 eV narrower. In the rougher runs, an opposed order at −0.6 meV per Ni has a gap in r²SCAN+U that is 0.19 eV wider than parallel spins'. The list leaves out further states, from −0.6 up."]}}